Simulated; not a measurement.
{"formula": "Ca2PtH4", "space_group": "Pmmn", "property": "refractive index and optical absorption", "method": {"name": "r²SCAN by independent particles, moved to HSE06's gap, without excitons, local fields, phonons or spin–orbit coupling", "program": "dft", "known_error": "In our tests on 54 crystals with direct gaps over 1.2 eV, it missed the refractive index measured below the gap by 3% on average, while Abbe numbers were about a quarter too high, and absorption near the edge was often only half the measured."}, "notes": ["If p, d or f levels of Pt form a band edge, spin–orbit coupling mixes them, which can brighten a weak or forbidden transition, though not one that parity forbids, and can shrink the spread between polarisations.", "The onsets share the error of HSE06's gap. In our tests on nine compounds of Pd, Pt or Ir without moments, none an oxide, fluoride or chloride, HSE06 missed the measured gap by 0.3 eV on average, either way.", "Coordinates of k are in the reciprocal axes of the conventional cell.", "The remaining notes are on the crystal's structure and ground state.", "The gap in r²SCAN is typically 20 to 30% too narrow, by our tests."], "structure": {"origin_choice": 2, "cell": {"a": 5.157, "b": 7.053, "c": 5.201}, "sites": [["Ca", "4e", 0.25, 0.5008, 0.2491], ["Pt", "2a", 0.25, 0.25, 0.7584], ["H", "4e", 0.25, 0.0174, 0.719], ["H", "4f", 0.4991, 0.25, 0.9919]], "relaxed_in": "r²SCAN", "starting_structure": "a calculated one from the Alexandria database"}, "values": {"refractive_index_at_long_wavelengths": 2.49, "electronic_permittivity": 6.2, "refractive_index_at_589_nm": 3.26, "refractive_index_at_589_nm_by_polarisation": {"along a": 3.61, "along b": 2.55, "along c": 3.54}, "birefringence_at_long_wavelengths": 0.35, "birefringence_at_589_nm": 1.06, "abbe_number": null, "onset_of_direct_absorption_at_1_per_μm_eV": 1.81, "onset_above_band_gap_eV": 0.27, "onset_of_direct_absorption_at_10_per_μm_eV": 2.13, "direct_absorption_at_589_nm_per_μm": 8.5, "efficiency_of_an_ideal_solar_cell_0.5_μm_thick_by_direct_absorption_percent": 21.5}, "ground_state": {"method": "r²SCAN", "program": "dft", "energy_above_hull_meV_per_atom": 16, "magnetic_order": "none"}, "notes_on_the_results": {"notes": ["Every transition is moved up by 0.46 eV, which makes the least direct gap 1.78 eV, as in HSE06. The band gap in HSE06 is 1.54 eV, and without phonons nothing is absorbed between the two.", "The transition across r²SCAN's least direct gap, at a point near k = (0.36, 0, 0.5), is weak: its Kane energy 2|p|²/m is 0.63 eV, as a mean over polarisations (1.9 along a, 0.00 along b and 0.00 along c). The first transition at that point whose mean Kane energy is 1 eV or more lies 2.08 eV higher.", "Some polarisation reaches 1 per μm at 1.78 eV, and at 2.19 eV all of them do, a spread of 0.41 eV. By axis, it is first reached at 1.78 eV along a, 2.19 eV along b and 2.02 eV along c.", "Up to 9 eV, the mean ε₂, smoothed by 0.1 eV, has 5 peaks, of which the lowest in energy and the most prominent are 4.7 at 2.6 eV, 6.9 at 3.8 eV, 5.3 at 6.2 eV and 4.9 at 7.8 eV.", "Light of 589 nm lies above the direct gap, so the index there is the real part of a complex one, which we haven't tested and which can change fast with the wavelength. The mean index doesn't rise from 656 nm to 486, where it is 2.96 and 2.83, so it has no Abbe number.", "Sunlight (AM1.5G) offers 27.5 mA/cm² above the band gap of 1.54 eV, of which a film 500 nm thick on a mirror, with no reflection at its front, absorbs 18.9 by direct transitions. With only the radiative loss of a perfect absorber with that gap, a film's efficiency would be 21.5%."]}, "run_times": {"this_property": ["HSE06 single point with band energies (14 atoms, 90 k-points, bands at 7 k-points): 17 s on 16 vCPUs (AMD EPYC).", "r²SCAN single point with independent-particle optics (14 atoms, 96 k-points, 48-point k-mesh for the optics, 114 bands, k·p interpolation between the k-points): 35 s on 4 vCPUs (AMD EPYC).", "r²SCAN single point with independent-particle optics (14 atoms, 96 k-points, 1 k-point for the optics, 49 empty bands): 8 s on 4 vCPUs (AMD EPYC).", "Together these used 7.4 vCPU-minutes."]}}